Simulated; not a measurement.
{"formula": "Co3Cr4(PO4)6", "space_group": "P-1", "property": "infrared spectrum", "method": {"name": "r²SCAN+U (U = 2.3 eV on Co and 1 eV on Cr), from the harmonic vibrations at Γ and the Born charges, with those charges from Berry phases, and with the electronic permittivity in HSE06", "program": "dft", "known_error": "In our tests of r²SCAN on 200 measured infrared and Raman lines of 41 crystals, half of the frequencies were within 1.6% and nine in ten within 7%, soft ones worst, but no intensity was compared with a measurement; none of those tests was on a magnet."}, "notes": ["In our tests HSE06's electronic permittivity was 5% below the measured one in MnO, and 7 to 25% below PBEsol+U's in four oxides.", "By symmetry, the optical modes are 54Ag, seen in Raman spectra alone; and 54Au, seen in infrared spectra alone.", "Only a few kinds of bond are examined in naming a mode's motion, so it may also stretch others.", "The lines are at their harmonic, transverse frequencies. Stability away from Γ wasn't calculated. Intensities are areas, averaged over directions and for a mole of the formula as it's written. A relative one has the largest as 100, and is null where symmetry forbids the line. Only the main shares of the kinetic energy are given.", "The remaining notes are on the crystal's structure and ground state.", "In our tests on oxides, the gap in r²SCAN with a U missed measured ones by 0.5 eV on average, and was about as often too wide as too narrow.", "r²SCAN+U can choose the wrong magnetic order, or give one to a crystal that really has none."], "values": {"infrared_active_lines": 54, "strongest_line_cm-1": 908, "its_intensity_km_per_mol": 5943, "total_intensity_km_per_mol": 32956, "highest_polar_longitudinal_frequency_cm-1": 1273, "lines": [{"frequency_cm-1": 116, "symmetry": "Ag", "relative_intensity": null, "raman_active": true, "kinetic_energy": "O 52%, Co 30%"}, {"frequency_cm-1": 118, "symmetry": "Ag", "relative_intensity": null, "raman_active": true, "kinetic_energy": "Co 44%, O 39%"}, {"frequency_cm-1": 123, "symmetry": "Au", "relative_intensity": 0, "raman_active": false, "kinetic_energy": "Co 54%, O 28%"}, {"frequency_cm-1": 123, "symmetry": "Ag", "relative_intensity": null, "raman_active": true, "kinetic_energy": "O 49%, Co 23%, Cr 21%"}, {"frequency_cm-1": 133, "symmetry": "Au", "relative_intensity": 1, "raman_active": false, "kinetic_energy": "Co 49%, O 37%"}, {"frequency_cm-1": 140, "symmetry": "Au", "relative_intensity": 0, "raman_active": false, "kinetic_energy": "O 48%, Co 43%"}, {"frequency_cm-1": 144, "symmetry": "Ag", "relative_intensity": null, "raman_active": true, "kinetic_energy": "O 46%, Cr 20%, Co 18%"}, {"frequency_cm-1": 152, "symmetry": "Ag", "relative_intensity": null, "raman_active": true, "kinetic_energy": "O 74%", "motion": "turns PO₄ groups"}, {"frequency_cm-1": 153, "symmetry": "Au", "relative_intensity": 1, "raman_active": false, "kinetic_energy": "Co 43%, O 32%"}, {"frequency_cm-1": 158, "symmetry": "Au", "relative_intensity": 0, "raman_active": false, "kinetic_energy": "Co 41%, O 41%"}, {"frequency_cm-1": 160, "symmetry": "Ag", "relative_intensity": null, "raman_active": true, "kinetic_energy": "O 52%, Co 27%"}, {"frequency_cm-1": 171, "symmetry": "Au", "relative_intensity": 0, "raman_active": false, "kinetic_energy": "O 66%, Co 16%"}, {"frequency_cm-1": 175, "symmetry": "Ag", "relative_intensity": null, "raman_active": true, "kinetic_energy": "O 68%, P 19%", "motion": "shifts PO₄ groups"}, {"frequency_cm-1": 181, "symmetry": "Au", "relative_intensity": 2, "raman_active": false, "kinetic_energy": "Co 57%, O 35%"}, {"frequency_cm-1": 191, "symmetry": "Ag", "relative_intensity": null, "raman_active": true, "kinetic_energy": "O 59%, Co 17%"}, {"frequency_cm-1": 194, "symmetry": "Au", "relative_intensity": 0, "raman_active": false, "kinetic_energy": "O 50%, Co 24%, P 17%"}, {"frequency_cm-1": 200, "symmetry": "Ag", "relative_intensity": null, "raman_active": true, "kinetic_energy": "O 64%"}, {"frequency_cm-1": 202, "symmetry": "Au", "relative_intensity": 0, "raman_active": false, "kinetic_energy": "O 39%, Co 37%"}, {"frequency_cm-1": 210, "symmetry": "Ag", "relative_intensity": null, "raman_active": true, "kinetic_energy": "O 63%, Co 16%"}, {"frequency_cm-1": 210, "symmetry": "Au", "relative_intensity": 0, "raman_active": false, "kinetic_energy": "O 50%, Cr 25%"}, {"frequency_cm-1": 217, "symmetry": "Au", "relative_intensity": 0, "raman_active": false, "kinetic_energy": "O 63%, P 17%"}, {"frequency_cm-1": 222, "symmetry": "Ag", "relative_intensity": null, "raman_active": true, "kinetic_energy": "O 57%, Cr 23%"}, {"frequency_cm-1": 231, "symmetry": "Ag", "relative_intensity": null, "raman_active": true, "kinetic_energy": "O 50%, Cr 27%, P 19%"}, {"frequency_cm-1": 235, "symmetry": "Au", "relative_intensity": 3, "raman_active": false, "kinetic_energy": "O 72%"}, {"frequency_cm-1": 241, "symmetry": "Au", "relative_intensity": 0, "raman_active": false, "kinetic_energy": "O 60%, P 18%"}, {"frequency_cm-1": 242, "symmetry": "Ag", "relative_intensity": null, "raman_active": true, "kinetic_energy": "O 58%, P 16%"}, {"frequency_cm-1": 248, "symmetry": "Au", "relative_intensity": 3, "raman_active": false, "kinetic_energy": "O 62%, Co 16%"}, {"frequency_cm-1": 253, "symmetry": "Ag", "relative_intensity": null, "raman_active": true, "kinetic_energy": "O 63%, Cr 27%"}, {"frequency_cm-1": 257, "symmetry": "Ag", "relative_intensity": null, "raman_active": true, "kinetic_energy": "O 43%, Cr 33%, P 21%"}, {"frequency_cm-1": 261, "symmetry": "Au", "relative_intensity": 0, "raman_active": false, "kinetic_energy": "O 66%, Co 21%"}, {"frequency_cm-1": 271, "symmetry": "Au", "relative_intensity": 3, "raman_active": false, "kinetic_energy": "O 77%", "motion": "turns PO₄ groups"}, {"frequency_cm-1": 272, "symmetry": "Ag", "relative_intensity": null, "raman_active": true, "kinetic_energy": "Cr 42%, O 42%"}, {"frequency_cm-1": 281, "symmetry": "Au", "relative_intensity": 4, "raman_active": false, "kinetic_energy": "O 49%, Cr 38%"}, {"frequency_cm-1": 284, "symmetry": "Ag", "relative_intensity": null, "raman_active": true, "kinetic_energy": "O 67%"}, {"frequency_cm-1": 289, "symmetry": "Ag", "relative_intensity": null, "raman_active": true, "kinetic_energy": "O 62%, Cr 23%"}, {"frequency_cm-1": 294, "symmetry": "Ag", "relative_intensity": null, "raman_active": true, "kinetic_energy": "O 74%, Cr 19%", "motion": "turns PO₄ groups"}, {"frequency_cm-1": 294, "symmetry": "Au", "relative_intensity": 2, "raman_active": false, "kinetic_energy": "O 68%, Cr 18%"}, {"frequency_cm-1": 309, "symmetry": "Au", "relative_intensity": 4, "raman_active": false, "kinetic_energy": "O 72%, Cr 18%"}, {"frequency_cm-1": 311, "symmetry": "Ag", "relative_intensity": null, "raman_active": true, "kinetic_energy": "O 56%, Cr 25%"}, {"frequency_cm-1": 326, "symmetry": "Ag", "relative_intensity": null, "raman_active": true, "kinetic_energy": "O 78%"}, {"frequency_cm-1": 328, "symmetry": "Au", "relative_intensity": 6, "raman_active": false, "kinetic_energy": "O 53%, Cr 27%"}, {"frequency_cm-1": 331, "symmetry": "Au", "relative_intensity": 2, "raman_active": false, "kinetic_energy": "O 72%"}, {"frequency_cm-1": 344, "symmetry": "Au", "relative_intensity": 5, "raman_active": false, "kinetic_energy": "O 55%, Cr 23%"}, {"frequency_cm-1": 347, "symmetry": "Ag", "relative_intensity": null, "raman_active": true, "kinetic_energy": "O 56%, P 17%, Cr 16%"}, {"frequency_cm-1": 364, "symmetry": "Ag", "relative_intensity": null, "raman_active": true, "kinetic_energy": "O 60%, Cr 23%"}, {"frequency_cm-1": 367, "symmetry": "Au", "relative_intensity": 11, "raman_active": false, "kinetic_energy": "O 60%, Cr 20%"}, {"frequency_cm-1": 373, "symmetry": "Au", "relative_intensity": 8, "raman_active": false, "kinetic_energy": "O 61%, Cr 20%"}, {"frequency_cm-1": 385, "symmetry": "Ag", "relative_intensity": null, "raman_active": true, "kinetic_energy": "O 81%", "motion": "bends PO₄ groups"}, {"frequency_cm-1": 389, "symmetry": "Ag", "relative_intensity": null, "raman_active": true, "kinetic_energy": "O 61%, Cr 30%"}, {"frequency_cm-1": 389, "symmetry": "Au", "relative_intensity": 12, "raman_active": false, "kinetic_energy": "O 60%, Cr 27%", "motion": "stretches Cr–O"}, {"frequency_cm-1": 405, "symmetry": "Ag", "relative_intensity": null, "raman_active": true, "kinetic_energy": "O 62%, Cr 31%"}, {"frequency_cm-1": 407, "symmetry": "Au", "relative_intensity": 13, "raman_active": false, "kinetic_energy": "O 70%, Cr 20%"}, {"frequency_cm-1": 415, "symmetry": "Ag", "relative_intensity": null, "raman_active": true, "kinetic_energy": "O 72%, Cr 20%", "motion": "stretches Cr–O"}, {"frequency_cm-1": 420, "symmetry": "Ag", "relative_intensity": null, "raman_active": true, "kinetic_energy": "O 68%, Cr 21%"}, {"frequency_cm-1": 425, "symmetry": "Au", "relative_intensity": 9, "raman_active": false, "kinetic_energy": "O 80%", "motion": "bends PO₄ groups"}, {"frequency_cm-1": 434, "symmetry": "Au", "relative_intensity": 5, "raman_active": false, "kinetic_energy": "O 73%, Cr 24%"}, {"frequency_cm-1": 436, "symmetry": "Ag", "relative_intensity": null, "raman_active": true, "kinetic_energy": "O 77%"}, {"frequency_cm-1": 443, "symmetry": "Au", "relative_intensity": 12, "raman_active": false, "kinetic_energy": "O 60%, Cr 29%", "motion": "stretches Cr–O"}, {"frequency_cm-1": 453, "symmetry": "Au", "relative_intensity": 9, "raman_active": false, "kinetic_energy": "O 77%", "motion": "bends PO₄ groups"}, {"frequency_cm-1": 456, "symmetry": "Ag", "relative_intensity": null, "raman_active": true, "kinetic_energy": "O 88%", "motion": "bends PO₄ groups"}, {"frequency_cm-1": 472, "symmetry": "Ag", "relative_intensity": null, "raman_active": true, "kinetic_energy": "O 83%", "motion": "bends PO₄ groups"}, {"frequency_cm-1": 477, "symmetry": "Au", "relative_intensity": 2, "raman_active": false, "kinetic_energy": "O 84%", "motion": "bends PO₄ groups"}, {"frequency_cm-1": 502, "symmetry": "Ag", "relative_intensity": null, "raman_active": true, "kinetic_energy": "O 94%", "motion": "bends PO₄ groups"}, {"frequency_cm-1": 503, "symmetry": "Au", "relative_intensity": 1, "raman_active": false, "kinetic_energy": "O 88%", "motion": "bends PO₄ groups"}, {"frequency_cm-1": 528, "symmetry": "Ag", "relative_intensity": null, "raman_active": true, "kinetic_energy": "O 91%", "motion": "bends PO₄ groups"}, {"frequency_cm-1": 539, "symmetry": "Au", "relative_intensity": 1, "raman_active": false, "kinetic_energy": "O 82%", "motion": "bends PO₄ groups"}, {"frequency_cm-1": 548, "symmetry": "Ag", "relative_intensity": null, "raman_active": true, "kinetic_energy": "O 59%, P 35%", "motion": "bends PO₄ groups"}, {"frequency_cm-1": 549, "symmetry": "Au", "relative_intensity": 9, "raman_active": false, "kinetic_energy": "O 65%, P 29%", "motion": "bends PO₄ groups"}, {"frequency_cm-1": 557, "symmetry": "Au", "relative_intensity": 2, "raman_active": false, "kinetic_energy": "O 62%, P 29%", "motion": "bends PO₄ groups"}, {"frequency_cm-1": 564, "symmetry": "Au", "relative_intensity": 3, "raman_active": false, "kinetic_energy": "O 67%, P 27%", "motion": "bends PO₄ groups"}, {"frequency_cm-1": 573, "symmetry": "Ag", "relative_intensity": null, "raman_active": true, "kinetic_energy": "O 70%, P 25%", "motion": "bends PO₄ groups"}, {"frequency_cm-1": 580, "symmetry": "Au", "relative_intensity": 3, "raman_active": false, "kinetic_energy": "O 70%, P 25%", "motion": "bends PO₄ groups"}, {"frequency_cm-1": 581, "symmetry": "Ag", "relative_intensity": null, "raman_active": true, "kinetic_energy": "O 70%, P 24%", "motion": "bends PO₄ groups"}, {"frequency_cm-1": 589, "symmetry": "Ag", "relative_intensity": null, "raman_active": true, "kinetic_energy": "O 67%, P 23%", "motion": "bends PO₄ groups"}, {"frequency_cm-1": 610, "symmetry": "Au", "relative_intensity": 16, "raman_active": false, "kinetic_energy": "O 75%, P 23%", "motion": "bends PO₄ groups"}, {"frequency_cm-1": 616, "symmetry": "Ag", "relative_intensity": null, "raman_active": true, "kinetic_energy": "O 75%, P 20%", "motion": "bends PO₄ groups"}, {"frequency_cm-1": 620, "symmetry": "Ag", "relative_intensity": null, "raman_active": true, "kinetic_energy": "O 77%, P 20%", "motion": "bends PO₄ groups"}, {"frequency_cm-1": 626, "symmetry": "Au", "relative_intensity": 15, "raman_active": false, "kinetic_energy": "O 77%, P 18%", "motion": "bends PO₄ groups"}, {"frequency_cm-1": 627, "symmetry": "Au", "relative_intensity": 4, "raman_active": false, "kinetic_energy": "O 76%, P 21%", "motion": "bends PO₄ groups"}, {"frequency_cm-1": 630, "symmetry": "Ag", "relative_intensity": null, "raman_active": true, "kinetic_energy": "O 77%, P 19%", "motion": "bends PO₄ groups"}, {"frequency_cm-1": 642, "symmetry": "Ag", "relative_intensity": null, "raman_active": true, "kinetic_energy": "O 75%, P 22%", "motion": "bends PO₄ groups"}, {"frequency_cm-1": 649, "symmetry": "Ag", "relative_intensity": null, "raman_active": true, "kinetic_energy": "O 73%, P 21%", "motion": "bends PO₄ groups"}, {"frequency_cm-1": 649, "symmetry": "Au", "relative_intensity": 2, "raman_active": false, "kinetic_energy": "O 80%, P 16%", "motion": "bends PO₄ groups"}, {"frequency_cm-1": 655, "symmetry": "Au", "relative_intensity": 0, "raman_active": false, "kinetic_energy": "O 68%, P 23%", "motion": "bends PO₄ groups"}, {"frequency_cm-1": 908, "symmetry": "Au", "relative_intensity": 100, "raman_active": false, "kinetic_energy": "O 63%, P 37%", "motion": "stretches P–O antisymmetrically"}, {"frequency_cm-1": 927, "symmetry": "Ag", "relative_intensity": null, "raman_active": true, "kinetic_energy": "O 64%, P 35%", "motion": "stretches P–O antisymmetrically"}, {"frequency_cm-1": 930, "symmetry": "Ag", "relative_intensity": null, "raman_active": true, "kinetic_energy": "O 63%, P 37%", "motion": "stretches P–O antisymmetrically"}, {"frequency_cm-1": 934, "symmetry": "Au", "relative_intensity": 13, "raman_active": false, "kinetic_energy": "O 66%, P 33%", "motion": "stretches P–O antisymmetrically"}, {"frequency_cm-1": 940, "symmetry": "Au", "relative_intensity": 23, "raman_active": false, "kinetic_energy": "O 81%, P 18%", "motion": "stretches P–O"}, {"frequency_cm-1": 944, "symmetry": "Au", "relative_intensity": 55, "raman_active": false, "kinetic_energy": "O 66%, P 34%", "motion": "stretches P–O antisymmetrically"}, {"frequency_cm-1": 944, "symmetry": "Ag", "relative_intensity": null, "raman_active": true, "kinetic_energy": "O 72%, P 28%", "motion": "stretches P–O antisymmetrically"}, {"frequency_cm-1": 954, "symmetry": "Ag", "relative_intensity": null, "raman_active": true, "kinetic_energy": "O 77%, P 22%", "motion": "stretches P–O"}, {"frequency_cm-1": 966, "symmetry": "Au", "relative_intensity": 18, "raman_active": false, "kinetic_energy": "O 83%, P 15%", "motion": "stretches P–O"}, {"frequency_cm-1": 975, "symmetry": "Ag", "relative_intensity": null, "raman_active": true, "kinetic_energy": "O 86%", "motion": "stretches P–O"}, {"frequency_cm-1": 982, "symmetry": "Au", "relative_intensity": 15, "raman_active": false, "kinetic_energy": "O 73%, P 27%", "motion": "stretches P–O"}, {"frequency_cm-1": 986, "symmetry": "Ag", "relative_intensity": null, "raman_active": true, "kinetic_energy": "O 74%, P 25%", "motion": "stretches P–O"}, {"frequency_cm-1": 991, "symmetry": "Ag", "relative_intensity": null, "raman_active": true, "kinetic_energy": "O 76%, P 24%", "motion": "stretches P–O"}, {"frequency_cm-1": 995, "symmetry": "Au", "relative_intensity": 7, "raman_active": false, "kinetic_energy": "O 72%, P 27%", "motion": "stretches P–O antisymmetrically"}, {"frequency_cm-1": 1011, "symmetry": "Au", "relative_intensity": 11, "raman_active": false, "kinetic_energy": "O 70%, P 30%", "motion": "stretches P–O antisymmetrically"}, {"frequency_cm-1": 1017, "symmetry": "Ag", "relative_intensity": null, "raman_active": true, "kinetic_energy": "O 63%, P 36%", "motion": "stretches P–O antisymmetrically"}, {"frequency_cm-1": 1096, "symmetry": "Au", "relative_intensity": 20, "raman_active": false, "kinetic_energy": "O 80%, P 19%", "motion": "stretches P–O"}, {"frequency_cm-1": 1100, "symmetry": "Ag", "relative_intensity": null, "raman_active": true, "kinetic_energy": "O 79%, P 20%", "motion": "stretches P–O"}, {"frequency_cm-1": 1130, "symmetry": "Ag", "relative_intensity": null, "raman_active": true, "kinetic_energy": "O 67%, P 33%", "motion": "stretches P–O antisymmetrically"}, {"frequency_cm-1": 1140, "symmetry": "Au", "relative_intensity": 49, "raman_active": false, "kinetic_energy": "O 65%, P 35%", "motion": "stretches P–O antisymmetrically"}, {"frequency_cm-1": 1178, "symmetry": "Au", "relative_intensity": 59, "raman_active": false, "kinetic_energy": "O 65%, P 34%", "motion": "stretches P–O antisymmetrically"}, {"frequency_cm-1": 1188, "symmetry": "Ag", "relative_intensity": null, "raman_active": true, "kinetic_energy": "O 65%, P 35%", "motion": "stretches P–O antisymmetrically"}, {"frequency_cm-1": 1221, "symmetry": "Au", "relative_intensity": 9, "raman_active": false, "kinetic_energy": "O 63%, P 37%", "motion": "stretches P–O antisymmetrically"}, {"frequency_cm-1": 1237, "symmetry": "Ag", "relative_intensity": null, "raman_active": true, "kinetic_energy": "O 63%, P 37%", "motion": "stretches P–O antisymmetrically"}]}, "structure": {"cell": {"a": 6.296, "b": 7.875, "c": 9.274, "alpha": 105.27, "beta": 108.17, "gamma": 101.89}, "sites": [["Co", "1a", 0, 0, 0], ["Co", "2i", 0.2982, 0.814, 0.2956], ["Cr", "2i", 0.05, 0.7155, 0.5233], ["Cr", "2i", 0.3807, 0.4586, 0.1086], ["P", "2i", 0.0953, 0.5963, 0.8337], ["P", "2i", 0.22, 0.1462, 0.7655], ["P", "2i", 0.3905, 0.2352, 0.3665], ["O", "2i", 0.0083, 0.1847, 0.6544], ["O", "2i", 0.0714, 0.548, 0.6543], ["O", "2i", 0.1212, 0.7925, 0.9171], ["O", "2i", 0.1204, 0.5351, 0.16], ["O", "2i", 0.2076, 0.9467, 0.7028], ["O", "2i", 0.2205, 0.2003, 0.9399], ["O", "2i", 0.2474, 0.2875, 0.4652], ["O", "2i", 0.2657, 0.0374, 0.2373], ["O", "2i", 0.3159, 0.5428, 0.9185], ["O", "2i", 0.3709, 0.7595, 0.5087], ["O", "2i", 0.4459, 0.3699, 0.283], ["O", "2i", 0.4517, 0.2679, 0.7693]], "relaxed_in": "r²SCAN+U (U = 2.3 eV on Co and 1 eV on Cr)", "starting_structure": "a calculated one from the Materials Project"}, "ground_state": {"method": "r²SCAN+U", "program": "dft", "energy_above_hull_meV_per_atom": 0, "magnetic_order": "antiferromagnetic"}, "notes_on_the_results": {"notes": ["The Born charges, as means over directions and each element's atoms, are 2.35 for Co, 3.49 for Cr, 4.10 for P and −1.90 for O. A line's dipole needn't follow from the mean Born charges, since their principal values run from 1.90 to 2.81 for Co and from −3.84 to −0.94 for O."]}, "run_times": {"this_property": ["r²SCAN+U finite-difference Γ-point phonons with their ground state (74 atoms, 24 k-points, spin-polarised): 4.3 h on 16 vCPUs (AMD EPYC).", "r²SCAN+U single point with Berry-phase polarisation, 112 runs (74 atoms, 45 k-points, spin-polarised): 1.7 to 4.7 min each on 16 vCPUs (AMD EPYC), summing to 6.6 h.", "HSE06 single point (74 atoms, 6 k-points, spin-polarised): 73 min on 16 vCPUs (AMD EPYC).", "HSE06 DFPT permittivity and Born charges with their ground state (74 atoms, 6 k-points, further k-points of its own for the field's response, spin-polarised): 23 min on 32 vCPUs (AMD EPYC).", "Together these used 207 vCPU-hours."]}}